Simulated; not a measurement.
{"material": "amorphous SiO₂/largely crystalline HfO₂ with an oxide layer of 50% Sr and 50% Zr", "family": "dipole layers between amorphous silica and largely crystalline hafnia", "design": {"dopant": "Zr", "codopant": "Sr", "share": 50}, "added_cations_1e14_per_cm2": {"Sr": 3.63, "Zr": 3.63}, "method": "Learned potentials made this structure. NEP89 quenched the two films, and PET-MAD relaxed them, and then, with every mass set to 25 u, melted the middle of the stack at 5000 K, held it at 3200 K for 4.5 ps, cooled it to 1400 K in 9 ps and then to 100 K, and relaxed it. r²SCAN at 500 eV (PAW, Γ point, dipole correction) then relaxed it for up to 12 steps, towards 0.12 eV/Å. Atoms tagged 0 stayed where the potentials put them, and those tagged 2 moved as one body. The undoped stacks' and crystalline oxides' values were calculated beforehand in the DFT code, with the same PAW files. A threshold shift is the vacuum step of a blank, which is the same stack with a layer of HfO₂, less this stack's.", "check_against_measurements": "This method missed its check: for six elements, differences between mean shifts were 0.32 V off, where 0.25 was allowed and predicting no change gives 0.44. That supports a large change's direction, and not its size. The other quantities are unchecked. Measured with Sr alone, in other stacks: the most negative of five caps of unknown dose (Kirsch et al., Applied Physics Letters, 2008), whose shifts were 0.25 to 0.6 V in size (Sivasubramani et al., VLSI Symposium 2007). No measured shift was compared for Zr.", "limits": "There is no silicon channel, gate metal or fixed charge, and the layer was put at the interface by hand. The potentials have no explicit long-range electrostatics. PET-MAD's energies favour large dipoles more than r²SCAN's do, so it probably exaggerates differences between layers. The slab's free faces can set its gap. The melt's height is fixed by an assumed volume for each oxide, which the added thickness mostly repeats.", "note": "This is one small glass. Its step scatters from glass to glass by 0.6 to 1.2 V, depending on the layer, so only the mean of many is a prediction. A state's shares are as the DFT code divides it among the atoms, and another division would give other shares.", "zero_of_the_shifts": "The blank only adds HfO₂ to HfO₂, which should shift nothing, yet its vacuum step lies 0.26 ± 0.05 V from that of the stack with no layer, for an unknown cause. So the zero of these shifts is unsure by about that much, and those from the blank were mostly more negative than the measured ones.", "threshold_shift_of_all_cells_V": {"mean": -0.602, "standard_error": 0.078, "cells": 128, "mean_from_the_stack_with_no_layer": -0.338}, "r2SCAN": {"vacuum_step_hafnia_less_silica_eV": -1.1, "slab_gap_eV": 4.335, "highest_filled_state_shares": {"Si": 0.0, "O": 0.96, "Hf": 0.04, "Zr": 0.0, "Sr": 0.0}, "lowest_empty_state_shares": {"Si": 0.0, "O": 0.41, "Hf": 0.59, "Zr": 0.0, "Sr": 0.0}, "threshold_shift_V": -1.205, "largest_force_left_eV_per_angstrom": 0.041, "dopants": {"Sr": {"effective_coordination_number": 6.41, "oxygen_bond_angstrom": 2.61, "share_of_its_oxygens_on_Si": 0.44, "share_of_its_oxygens_on_Hf": 0.64}, "Zr": {"effective_coordination_number": 5.02, "oxygen_bond_angstrom": 2.068, "share_of_its_oxygens_on_Si": 0.45, "share_of_its_oxygens_on_Hf": 0.64}}, "Si_O_Si_bridges": 40, "oxygens_on_one_Si": 16, "O_O_bonds": 0}, "structure_from_the_learned_potentials": {"cell_angstrom": [10.5, 10.5, 29.0], "elements": "Si O Si Si Si O O Si O O Si O O O O O Si O Si O O O O Si O Si Si O O O O Si O O O Si Si Si O O O Si Si Si Si O Si O O O O O O Si O O Si O O O O O O O O O Si O O Si O O Hf Hf O O O O Hf O Hf O O O O O O O Hf O O O O Hf Hf O O O Hf Hf O O Hf Hf O O O Hf O O O O O O O Hf Hf O Hf O O O O O O O O Hf O Hf O Hf Hf O O Hf O Hf O Hf O Hf Hf O Zr O O Zr Sr Sr Sr O O O O Sr O Zr Zr O O O O O", "tags": "00010100000110000111010101100011010000111011011010101100001101001110101121222121112211121121222212212221221122112221221111221112121121122122111111111111111111111111", "positions_angstrom": [[4.517, 4.554, 6.084], [3.075, 4.313, 6.777], [4.161, 9.939, 6.101], [7.258, 7.98, 11.202], [8.043, 7.101, 6.167], [4.188, 0.688, 10.155], [4.951, 3.144, 5.427], [3.866, 0.668, 8.582], [1.1, 3.578, 8.444], [8.564, 9.489, 8.532], [5.426, 1.963, 6.444], [1.886, 2.644, 14.514], [2.782, 1.644, 12.212], [9.339, 2.092, 8.172], [1.422, 2.11, 6.337], [8.844, 5.83, 5.57], [1.598, 0.598, 6.917], [8.347, 9.307, 11.208], [3.302, 0.302, 11.463], [1.047, 3.675, 12.308], [9.036, 8.365, 6.228], [5.184, 5.836, 14.297], [6.899, 2.22, 7.01], [0.76, 2.372, 15.666], [2.257, 0.732, 8.396], [4.576, 7.123, 10.511], [9.129, 8.645, 9.833], [7.51, 6.721, 7.664], [4.508, 1.939, 7.798], [8.569, 0.456, 6.275], [3.062, 7.734, 10.211], [1.64, 8.37, 10.859], [5.689, 4.797, 7.191], [3.584, 4.026, 12.939], [2.621, 10.382, 5.882], [6.006, 6.187, 7.963], [9.541, 4.578, 6.286], [8.461, 1.982, 6.791], [4.391, 6.191, 11.822], [5.352, 6.13, 9.451], [0.25, 8.479, 9.882], [9.264, 9.726, 7.065], [4.256, 5.345, 15.589], [4.862, 5.042, 12.859], [1.624, 3.633, 6.891], [4.257, 9.969, 12.452], [2.355, 2.974, 13.006], [5.227, 0.574, 5.629], [8.246, 7.274, 10.07], [0.638, 4.596, 6.026], [6.284, 4.304, 12.66], [5.017, 7.252, 7.242], [1.962, 9.972, 11.083], [6.11, 9.145, 16.893], [9.304, 4.631, 7.919], [4.519, 5.859, 5.093], [5.155, 7.275, 5.616], [0.322, 10.137, 7.11], [2.049, 4.354, 18.257], [4.481, 2.226, 18.249], [6.736, 7.377, 5.232], [7.402, 2.381, 15.507], [4.384, 8.617, 5.194], [4.37, 9.854, 7.74], [1.167, 7.749, 12.231], [9.761, 3.602, 10.376], [9.938, 3.329, 11.983], [8.979, 3.137, 5.769], [2.2, 8.552, 17.345], [10.008, 3.449, 8.804], [1.583, 1.698, 16.961], [6.286, 0.29, 17.026], [3.709, 2.922, 22.387], [2.141, 5.126, 20.13], [8.952, 1.512, 21.902], [3.711, 1.55, 23.861], [1.962, 4.04, 22.085], [2.696, 0.263, 19.194], [0.21, 2.926, 22.382], [6.489, 3.67, 17.621], [2.247, 2.174, 18.925], [1.967, 6.828, 19.117], [5.457, 1.512, 21.901], [3.707, 6.81, 23.832], [7.054, 2.778, 20.242], [0.19, 8.428, 20.326], [3.469, 3.181, 20.29], [1.964, 9.297, 22.073], [9.153, 7.287, 16.163], [7.968, 5.496, 15.792], [7.209, 4.371, 23.906], [0.187, 5.182, 20.432], [3.706, 4.368, 23.907], [0.212, 8.18, 22.353], [5.457, 5.518, 23.471], [8.958, 4.037, 22.09], [2.233, 9.944, 14.853], [3.715, 9.606, 23.891], [8.962, 0.256, 23.479], [1.087, 10.056, 16.515], [5.457, 4.038, 22.095], [0.211, 4.37, 23.9], [7.212, 8.177, 22.357], [5.485, 3.837, 19.38], [0.208, 6.81, 23.825], [5.455, 6.765, 21.879], [4.256, 5.492, 19.757], [8.897, 5.738, 19.837], [5.466, 9.295, 22.076], [1.961, 6.77, 21.875], [9.084, 7.112, 18.394], [5.523, 8.527, 18.242], [7.206, 1.552, 23.863], [0.213, 9.608, 23.891], [0.211, 1.551, 23.852], [8.923, 2.054, 19.529], [3.713, 8.178, 22.355], [7.206, 6.81, 23.834], [5.476, 2.256, 16.451], [3.816, 8.335, 20.256], [0.414, 2.337, 19.921], [7.726, 8.81, 16.783], [8.953, 6.767, 21.876], [7.216, 9.607, 23.896], [6.808, 5.494, 19.678], [8.89, 1.792, 17.545], [0.037, 9.868, 18.29], [1.961, 5.518, 23.464], [4.876, 1.187, 14.779], [7.206, 2.924, 22.388], [8.951, 4.08, 18.7], [5.477, 7.092, 19.702], [8.959, 5.518, 23.466], [10.305, 3.634, 15.879], [0.419, 6.491, 16.285], [5.464, 0.256, 23.48], [1.965, 1.514, 21.9], [8.423, 3.691, 16.771], [8.962, 9.295, 22.074], [1.965, 0.256, 23.477], [7.921, 10.471, 14.219], [9.02, 9.002, 19.377], [1.976, 8.876, 19.368], [9.152, 7.065, 14.166], [2.185, 6.261, 17.184], [9.16, 4.528, 12.827], [4.316, 6.112, 17.01], [8.389, 0.309, 16.003], [10.1, 9.961, 13.161], [5.419, 0.192, 19.714], [6.997, 1.857, 13.091], [2.702, 5.65, 15.202], [10.376, 1.036, 15.299], [7.099, 7.144, 12.536], [5.268, 8.77, 15.581], [0.822, 5.939, 13.735], [8.069, 0.213, 19.542], [4.132, 9.954, 14.435], [7.745, 5.672, 13.699], [4.527, 3.769, 15.67], [9.983, 9.155, 15.726], [7.268, 8.097, 20.262], [5.731, 8.29, 10.698], [9.43, 1.891, 12.414]]}, "structure_after_r2SCAN": {"cell_angstrom": [10.5, 10.5, 29.0], "elements": "Si O Si Si Si O O Si O O Si O O O O O Si O Si O O O O Si O Si Si O O O O Si O O O Si Si Si O O O Si Si Si Si O Si O O O O O O Si O O Si O O O O O O O O O Si O O Si O O Hf Hf O O O O Hf O Hf O O O O O O O Hf O O O O Hf Hf O O O Hf Hf O O Hf Hf O O O Hf O O O O O O O Hf Hf O Hf O O O O O O O O Hf O Hf O Hf Hf O O Hf O Hf O Hf O Hf Hf O Zr O O Zr Sr Sr Sr O O O O Sr O Zr Zr O O O O O", "tags": "00010100000110000111010101100011010000111011011010101100001101001110101121222121112211121121222212212221221122112221221111221112121121122122111111111111111111111111", "positions_angstrom": [[4.517, 4.554, 6.084], [3.075, 4.313, 6.777], [4.161, 9.939, 6.101], [7.333, 7.989, 11.204], [8.043, 7.101, 6.167], [4.223, 0.674, 10.139], [4.951, 3.144, 5.427], [3.866, 0.668, 8.582], [1.1, 3.578, 8.444], [8.564, 9.489, 8.532], [5.426, 1.963, 6.444], [2.04, 2.677, 14.495], [2.887, 1.647, 12.205], [9.339, 2.092, 8.172], [1.422, 2.11, 6.337], [8.844, 5.83, 5.57], [1.598, 0.598, 6.917], [8.399, 9.331, 11.196], [3.383, 0.293, 11.478], [1.18, 3.689, 12.268], [9.036, 8.365, 6.228], [5.34, 5.84, 14.283], [6.899, 2.22, 7.01], [0.941, 2.375, 15.662], [2.257, 0.732, 8.396], [4.637, 7.134, 10.525], [9.178, 8.667, 9.834], [7.51, 6.721, 7.664], [4.508, 1.939, 7.798], [8.569, 0.456, 6.275], [3.12, 7.738, 10.228], [1.695, 8.38, 10.86], [5.689, 4.797, 7.191], [3.737, 4.017, 12.909], [2.621, 10.382, 5.882], [6.006, 6.187, 7.963], [9.541, 4.578, 6.286], [8.461, 1.982, 6.791], [4.489, 6.21, 11.842], [5.375, 6.129, 9.452], [0.303, 8.518, 9.878], [9.264, 9.726, 7.065], [4.414, 5.344, 15.572], [5.004, 5.048, 12.846], [1.624, 3.633, 6.891], [4.368, 9.966, 12.436], [2.488, 2.992, 12.982], [5.227, 0.574, 5.629], [8.324, 7.28, 10.075], [0.638, 4.596, 6.026], [6.433, 4.332, 12.631], [5.017, 7.252, 7.242], [2.031, 9.974, 11.115], [6.315, 9.155, 16.892], [9.304, 4.631, 7.919], [4.519, 5.859, 5.093], [5.155, 7.275, 5.616], [0.322, 10.137, 7.11], [2.243, 4.355, 18.25], [4.67, 2.219, 18.241], [6.736, 7.377, 5.232], [7.595, 2.396, 15.519], [4.384, 8.617, 5.194], [4.37, 9.854, 7.74], [1.208, 7.76, 12.226], [9.803, 3.603, 10.382], [10.062, 3.343, 11.984], [8.979, 3.137, 5.769], [2.376, 8.532, 17.342], [10.008, 3.449, 8.804], [1.772, 1.703, 16.947], [6.468, 0.298, 17.027], [3.921, 2.918, 22.384], [2.331, 5.122, 20.123], [9.164, 1.507, 21.899], [3.923, 1.546, 23.859], [2.174, 4.036, 22.082], [2.905, 0.249, 19.142], [0.422, 2.921, 22.38], [6.676, 3.678, 17.628], [2.464, 2.168, 18.909], [2.18, 6.824, 19.12], [5.67, 1.507, 21.898], [3.919, 6.806, 23.83], [7.272, 2.773, 20.241], [0.394, 8.417, 20.319], [3.675, 3.174, 20.287], [2.176, 9.293, 22.07], [9.334, 7.299, 16.163], [8.158, 5.509, 15.794], [7.422, 4.366, 23.903], [0.384, 5.175, 20.441], [3.918, 4.364, 23.904], [0.425, 8.176, 22.35], [5.67, 5.514, 23.468], [9.17, 4.033, 22.088], [2.475, 9.959, 14.896], [3.927, 9.602, 23.888], [9.174, 0.251, 23.476], [1.281, 10.059, 16.522], [5.669, 4.034, 22.092], [0.424, 4.366, 23.897], [7.424, 8.172, 22.355], [5.692, 3.835, 19.402], [0.421, 6.806, 23.822], [5.667, 6.761, 21.876], [4.464, 5.491, 19.72], [9.1, 5.745, 19.831], [5.679, 9.29, 22.073], [2.174, 6.766, 21.872], [9.283, 7.11, 18.377], [5.732, 8.524, 18.237], [7.419, 1.548, 23.86], [0.426, 9.604, 23.888], [0.423, 1.547, 23.85], [9.134, 2.057, 19.529], [3.926, 8.173, 22.352], [7.419, 6.806, 23.831], [5.67, 2.274, 16.454], [4.029, 8.338, 20.252], [0.629, 2.336, 19.915], [7.935, 8.837, 16.803], [9.166, 6.762, 21.873], [7.428, 9.603, 23.894], [7.011, 5.482, 19.707], [9.076, 1.8, 17.548], [0.234, 9.876, 18.289], [2.173, 5.514, 23.461], [5.088, 1.206, 14.76], [7.419, 2.92, 22.385], [9.149, 4.088, 18.705], [5.682, 7.085, 19.704], [9.171, 5.514, 23.463], [10.486, 3.635, 15.89], [0.597, 6.507, 16.255], [5.676, 0.252, 23.477], [2.177, 1.51, 21.897], [8.61, 3.704, 16.781], [9.174, 9.291, 22.071], [2.177, 0.252, 23.474], [8.073, 10.486, 14.24], [9.227, 9.004, 19.372], [2.179, 8.863, 19.367], [9.282, 7.094, 14.154], [2.368, 6.273, 17.176], [9.298, 4.534, 12.846], [4.481, 6.135, 16.978], [8.588, 0.326, 16.016], [10.22, 9.938, 13.162], [5.613, 0.19, 19.705], [7.17, 1.888, 13.114], [2.861, 5.64, 15.183], [10.561, 1.039, 15.293], [7.203, 7.173, 12.55], [5.495, 8.772, 15.567], [0.949, 5.933, 13.747], [8.282, 0.212, 19.534], [4.355, 9.965, 14.43], [7.879, 5.701, 13.71], [4.707, 3.774, 15.66], [10.18, 9.166, 15.718], [7.491, 8.082, 20.254], [5.807, 8.287, 10.689], [9.588, 1.896, 12.419]]}, "run_times": ["melt and quench of 2 cells with the learned potential PET-MAD, 64 runs (164 atoms): 3,184 to 4,962 s each on 4 vCPUs (AMD EPYC, Intel Xeon).", "r²SCAN relaxation, 128 runs (164 atoms): 120 to 1,260 s each on 16 vCPUs (AMD EPYC, Intel Xeon).", "HSE06 single point, 4 runs (164 atoms): 461 to 1,024 s each on 16 vCPUs (AMD EPYC, Intel Xeon)."]}